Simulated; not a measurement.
{"formula": "PtAu2Zn4", "space_group": "Cmmm", "property": "Mössbauer parameters", "of": {"nucleus": "197Au"}, "method": {"name": "r²SCAN", "program": "dft", "known_error": "Those of linear gold(I) were 11 to 38% too small, and those of square-planar gold(III) up to 1.9 mm/s off, most of all where the measured one is near zero."}, "notes": ["Spin–orbit coupling is left out, which can move the gradients at and beside Pt and Au. In our tests it moved some heavy elements' by next to nothing, and Bi's in Bi₂Se₃ by over half.", "The line was fitted to shifts from −1.47 to +2.45 mm/s, so one outside that range may be further off."], "structure": {"cell": {"a": 6.371, "b": 8.461, "c": 4.227}, "sites": [["Pt", "2a", 0, 0, 0], ["Au", "4j", 0, 0.2411, 0.5], ["Zn", "4e", 0.25, 0.25, 0], ["Zn", "4h", 0.2768, 0, 0.5]], "relaxed_in": "r²SCAN", "starting_structure": "a calculated one from the Alexandria database"}, "values": {"sites": {"Au": {"isomer_shift_mm_per_s": null, "quadrupole_splitting_mm_per_s": 1.31, "Vzz_1e21_V_per_m2": 12.1, "asymmetry": 0.35, "Vzz_axis": "along a"}}}, "ground_state": {"method": "r²SCAN", "program": "dft", "energy_above_hull_meV_per_atom": 53, "magnetic_order": "none"}, "notes_on_the_results": {"notes": ["The parameters are for atoms at rest. Velocities are for the γ ray of 77.3 keV. The splitting has the sign of eQVzz, for the ground level's tabulated quadrupole moment Q of +547 mb (Stone, IAEA, INDC(NDS)-0833, 2021).", "At Au the isomer shift comes out as +2.86 mm/s.", "By Löwdin's projections in the DFT code, Au's d orbitals hold 9.78 electrons, and dxy + dx²−y² − (dxz + dyz)/2 − dz² is 0.00, with z along the axis of Vzz. These counts move charge from anions to cations, so they compare only between sites with like neighbours, and to about 0.03 electron. A positive imbalance makes Vzz more positive, but uneven p orbitals, which aren't counted, often outweigh it.", "The isomer shift is against a source in Pt, from the density at the nucleus by a straight line that is fitted to the measured shifts of 12 sites. It misses those by nearly a fifth of their range, so the shift isn't given as a value."]}, "run_times": {"this_property": ["r²SCAN single point with electric field gradients (7 atoms, 3,380 k-points): 1.9 min on 4 vCPUs (Intel Xeon).", "r²SCAN single point with electric field gradients on a coarser k-mesh as a check (7 atoms, 1,600 k-points): 49 s on 4 vCPUs (Intel Xeon).", "r²SCAN single point (7 atoms, 768 k-points): 29 s on 4 vCPUs (AMD EPYC).", "Together these used 13 vCPU-minutes."]}}